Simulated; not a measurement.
{"formula": "MnIrSn", "space_group": "F-43m", "property": "relaxed structure and ground state", "method": {"name": "PBE", "program": "VASP 6.6.1", "in_general": "The crystal is relaxed with density functional theory in VASP, a plane-wave PAW code, using PBE, a GGA functional, with spin. DFT starts from a learned potential's guess (PET-MAD or PET-OMat) where that lies near the starting structure, and from the starting structure too where the guess goes far. A few collinear magnetic orders are tried wherever a moment survives, and the relaxation keeps the starting symmetry unless such an order lowers it. All this is at 0 K, for perfectly ordered crystals, without zero-point energy, spin–orbit coupling, a Hubbard U or long-range dispersion forces. VASP gives the energies, forces and stresses, and our own optimiser moves the atoms and the cell, with the stress corrected for the finite cutoff."}, "caution": "Some of these results are doubtful; see the notes after them.", "structure": {"cell": {"a": 6.147}, "sites": [["Mn", "4a", 0, 0, 0], ["Ir", "4c", 0.25, 0.25, 0.25], ["Sn", "4b", 0.5, 0.5, 0.5]], "relaxed_in": "PBE", "starting_structure": "a calculated one from the Open Quantum Materials Database", "before_relaxation": {"space_group": "F-43m", "cell": {"a": 6.149}, "sites": [["Mn", "4a", 0, 0, 0], ["Ir", "4c", 0.25, 0.25, 0.25], ["Sn", "4b", 0.5, 0.5, 0.5]]}}, "values": {"volume_Å3_per_atom": 19.36, "density_g_per_cm3": 10.46, "formation_energy_eV_per_atom": -0.104, "band_gap_eV": 0.0, "magnetic_order": "antiferromagnetic", "net_spin_moment_μB_per_formula_unit": 0.0, "largest_atomic_spin_moment_μB": 3.52}, "notes_on_the_results": {"notes": ["Relaxed MnIrSn: space group F-43m, 3 atoms in the primitive cell, 19.36 Å³ per atom, 10.46 g/cm³", "Neighbours: Mn has 4 Ir at 2.66 Å and 6 Sn at 3.07 Å. Ir has 4 Mn at 2.66 Å and 4 Sn at 2.66 Å. Sn has 4 Ir at 2.66 Å and 6 Mn at 3.07 Å.", "Formation energy: −0.104 eV per atom, from α-Mn (space group I-43m, taken as ferrimagnetic, unlike the real metal), fcc Ir (space group Fm-3m) and grey Sn (space group Fd-3m).", "Magnetism: antiferromagnetic, with no net moment. Spins are opposed in half of the Mn–Mn pairs at 4.35 Å and in all at 6.15 Å. The spins form alternating (111) layers, 3.5 Å apart. The moments within atomic spheres, whose radii are about 0.4 of each atom's shortest bond and so grow with it, are Mn ±3.52, Ir ±0.04 μB.", "This is the lowest state found from six collinear starts. On the structure relaxed from parallel spins, rougher runs with fewer k-points give the states these energies in meV per Mn, by the share of Mn–Mn pairs that are opposed: 2/3 at 4.36 Å and none at 6.17 Å, −156; 2/3 at 4.36 Å and 1/3 at 6.17 Å, −153; this order (half at 4.36 Å and all at 6.17 Å), −152; 7/12 at 4.36 Å and half at 6.17 Å, −135; parallel, 0. With each relaxed and with the full k-points, this state lies 161 meV per Mn below parallel spins. The order that is lowest in the list ends 6.5 meV per Mn above this one. The list leaves out further states, from −101 up.", "This order shifts atoms by up to 0.04 Å, which is averaged out in the structure above.", "Band gap (PBE): none, so it is a metal. The density of states at the Fermi level, averaged over about 0.1 eV, is 0.57 per eV per atom."]}, "run_times": {"this_calculation": ["The learned potential PET-OMat, first guess at the structure, which DFT may not use (3 atoms): 10 s on 4 vCPUs (AMD EPYC).", "VASP, PBE single point, 12 runs (spin-polarised): from 13 s (3 atoms, 5×5×5 k-mesh, light settings) to 4.5 min (12 atoms, 128 k-points, light settings) on 16 vCPUs, summing to 18 min.", "The learned potential PET-OMat, finite-difference Hessian to precondition DFT's relaxation, 4 runs: from 9 s to 14 s (both of those: 3 atoms) on 4 vCPUs (AMD EPYC), summing to 44 s.", "VASP, PBE relaxation, 4 runs (spin-polarised): from 37 s (3 atoms, 7×7×7 k-mesh, 2 steps) to 3.3 min (6 atoms, 196 k-points, 4 steps) on 16 vCPUs, summing to 7.1 min.", "VASP, PBE single point with band energies (6 atoms, 500 k-points, bands at 98 k-points, spin-polarised): 3.4 min on 16 vCPUs (AMD EPYC).", "Together these used 7.6 vCPU-hours."]}}